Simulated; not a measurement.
{"formula": "PbAlIrO6", "space_group": "P-31c", "property": "magnetic ground state among collinear orders", "method": {"name": "r²SCAN", "program": "The DFT code, and the DFT code for spin–orbit coupling, in r²SCAN's locally collinear form", "known_error": "On oxides and halides that come out as metals without a U in our tests, it told rightly whether a magnet has a net moment or is an antiferromagnet in 25 of 44, and gave moments to 32 of 38 that have no magnetic order. Its competing phases and elements may have used any of our builds. Put on one zero, their energies agreed within 0.13 meV per atom in nine of ten, but about one magnetic run in fifty ended in another state."}, "notes": ["The moments are spins alone, and a site's is that within a sphere whose radius is about 0.4 of its atom's shortest bond. That holds only a third to three quarters of a 4d or 5d ion's spin.", "The values with spin–orbit coupling rest on a further run, with no atom moved and the spins started along c. All the others leave it out.", "Without a U, r²SCAN can turn an insulating oxide or halide with moments into a metal.", "The magnetic orders were compared without spin–orbit coupling, which is strong on Ir, and can change which is lowest.", "r²SCAN can give a metal moments that are too large, or that the real one lacks, and can choose the wrong order."], "caution": "Some of these results are doubtful; see the notes after them.", "values": {"magnetic_order": "antiferromagnetic", "kind_of_order_is_decided_in_this_method": true, "net_moment_μB_per_formula_unit": 0.0, "site_moments_μB": {"Ir": [0.75, -0.75], "O": [0.12, -0.12]}, "with_spin_orbit": {"sizes_of_spin_moments_μB": {"Ir": 0.66}}, "without_it_on_the_same_k_points": {"sizes_of_spin_moments_μB": {"Ir": 0.76}}, "list_of_orders": [{"order": "the ground state's order (spins opposed in none of the Ir–Ir pairs at 5.05 Å and all at 5.48 Å)", "energy_meV_per_magnetic_atom": -21}, {"order": "spins opposed in none of the Ir–Ir pairs at 5.05 Å and half at 5.48 Å", "energy_meV_per_magnetic_atom": -7.4}, {"order": "parallel spins", "energy_meV_per_magnetic_atom": 0}, {"order": "spins opposed in 2/3 of the Ir–Ir pairs at 5.05 Å and 2/3 at 5.48 Å", "energy_meV_per_magnetic_atom": 36}]}, "structure": {"cell": {"a": 5.049, "c": 9.251}, "sites": [["Pb", "2b", 0, 0, 0], ["Al", "2c", "1/3", "2/3", 0.25], ["Ir", "2d", "2/3", "1/3", 0.25], ["O", "12i", 0.0071, 0.3683, 0.1374]], "relaxed_in": "r²SCAN", "starting_structure": "a calculated one from the Alexandria database"}, "ground_state": {"method": "r²SCAN", "program": "The DFT code, and the DFT code for spin–orbit coupling, in r²SCAN's locally collinear form", "energy_above_hull_meV_per_atom": 56}, "notes_on_the_results": {"notes": ["By their coarse meshes of k-points, the list's energies can be several meV off.", "Spins are parallel out to 5.05 Å, and opposed in all of the Ir–Ir pairs at 5.47 Å and in all at 7.44 Å. The spins form alternating (001) layers, 4.6 Å apart.", "This is the lowest state found from seven collinear starts. The list's distances and energies, per Ir, are from rougher runs with fewer k-points, on the structure relaxed from parallel spins. With the two compared states relaxed and with the full k-points, this state lies 22 meV per Ir below parallel spins. The list leaves out further states, from +46 up.", "The Ir ions lie on a symmetry axis and, by a rough count from the net moment, may have their d level partly filled, and no run started from a Jahn–Teller distortion that alternates from ion to ion. So r²SCAN could have missed a gap that needs such a distortion, or an order of the orbitals or charges.", "With spin–orbit coupling, Ir's spin density can point many ways within each atom, and r²SCAN has no unique form for that. The run with it takes the locally collinear form, which follows the spin's direction at each point. The gap and Ir's spin can depend strongly on that choice, and on the code. The projected form, which is the DFT code's default and takes only the spin along one axis, tends to give narrower gaps, and the multicollinear form wider ones. None is known to be the most accurate.", "The integral of the spin density's size, whatever its direction, is 1.76 μB per formula unit with the coupling and 2.00 without it."]}}